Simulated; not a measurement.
{"material": "amorphous SiO₂/largely crystalline HfO₂ with an oxide layer of 50% Mg and 50% Nb", "family": "dipole layers between amorphous silica and largely crystalline hafnia", "design": {"dopant": "Nb", "codopant": "Mg", "share": 50}, "added_cations_1e14_per_cm2": {"Mg": 3.63, "Nb": 3.63}, "method": "Learned potentials made this structure. NEP89 quenched the two films, and PET-MAD relaxed them, and then, with every mass set to 25 u, melted the middle of the stack at 5000 K, held it at 3200 K for 4.5 ps, cooled it to 1400 K in 9 ps and then to 100 K, and relaxed it. r²SCAN at 500 eV (PAW, Γ point, dipole correction) then relaxed it for up to 12 steps, towards 0.12 eV/Å. Atoms tagged 0 stayed where the potentials put them, and those tagged 2 moved as one body. The undoped stacks' and crystalline oxides' values were calculated beforehand in the DFT code, with the same PAW files. A threshold shift is the vacuum step of a blank, which is the same stack with a layer of HfO₂, less this stack's.", "check_against_measurements": "This method missed its check: for six elements, differences between mean shifts were 0.32 V off, where 0.25 was allowed and predicting no change gives 0.44. That supports a large change's direction, and not its size. The other quantities are unchecked. No measured shift was compared for Nb.", "limits": "There is no silicon channel, gate metal or fixed charge, and the layer was put at the interface by hand. The potentials have no explicit long-range electrostatics. PET-MAD's energies favour large dipoles more than r²SCAN's do, so it probably exaggerates differences between layers. The slab's free faces can set its gap. The melt's height is fixed by an assumed volume for each oxide, which the added thickness mostly repeats.", "note": "This is one small glass. Its step scatters from glass to glass by 0.6 to 1.2 V, depending on the layer, so only the mean of many is a prediction. A state's shares are as the DFT code divides it among the atoms, and another division would give other shares.", "zero_of_the_shifts": "The blank only adds HfO₂ to HfO₂, which should shift nothing, yet its vacuum step lies 0.26 ± 0.05 V from that of the stack with no layer, for an unknown cause. So the zero of these shifts is unsure by about that much, and those from the blank were mostly more negative than the measured ones. This layer's mean shift is negative from the blank and positive from the stack with no layer, so the calculation doesn't show which way it moves a threshold.", "threshold_shift_of_all_cells_V": {"mean": -0.062, "standard_error": 0.082, "cells": 128, "mean_from_the_stack_with_no_layer": 0.203}, "r2SCAN": {"vacuum_step_hafnia_less_silica_eV": -1.257, "slab_gap_eV": 3.013, "highest_filled_state_shares": {"O": 0.95, "Si": 0.0, "Hf": 0.05, "Mg": 0.0, "Nb": 0.0}, "lowest_empty_state_shares": {"O": 0.33, "Si": 0.0, "Hf": 0.05, "Mg": 0.0, "Nb": 0.61}, "threshold_shift_V": -0.165, "largest_force_left_eV_per_angstrom": 0.079, "dopants": {"Mg": {"effective_coordination_number": 4.5, "oxygen_bond_angstrom": 2.051, "share_of_its_oxygens_on_Si": 0.71, "share_of_its_oxygens_on_Hf": 0.5}, "Nb": {"effective_coordination_number": 5.04, "oxygen_bond_angstrom": 1.936, "share_of_its_oxygens_on_Si": 0.4, "share_of_its_oxygens_on_Hf": 0.55}}, "Si_O_Si_bridges": 40, "oxygens_on_one_Si": 16, "O_O_bonds": 0}, "structure_from_the_learned_potentials": {"cell_angstrom": [10.5, 10.5, 29.0], "elements": "O O Si O O O O O O Si Si O Si Si Si O O O Si O O O Si O O O Si Si O O Si O O O Si O Si O O Si O O O O O Si O Si O Si Si O O Si Si Si O O O O O Si O O O O Si Si O O O O Hf Hf O Hf O O Hf O Hf O O Hf Hf O Hf O Hf O O O O O O Hf O O O O O Hf O Hf O O Hf Hf O O Hf O O O O O O O O O Hf O O O O Hf O O Hf Hf Hf O O Hf O Hf Hf O O O O O Hf O O O O Mg Mg Nb Mg O Mg O O O O O Nb O O O O O Nb Nb", "tags": "1000010001111101010001000001111010010001110111011001110010010001001010101112121211112221212222111111221111212121222121221211221211112222222211221111111111111111111111", "positions_angstrom": [[5.532, 4.396, 10.286], [2.27, 1.735, 8.484], [4.449, 5.534, 6.286], [8.019, 7.15, 5.293], [8.524, 3.012, 6.518], [9.927, 5.646, 10.257], [5.318, 6.712, 5.545], [0.569, 9.319, 8.734], [6.514, 10.289, 7.784], [2.685, 0.648, 9.728], [0.927, 9.233, 11.587], [5.844, 8.57, 9.819], [10.33, 5.681, 14.287], [1.808, 10.469, 15.972], [6.81, 8.898, 8.601], [8.29, 9.23, 14.622], [5.598, 1.404, 5.921], [8.338, 9.045, 9.234], [6.651, 0.181, 6.186], [6.735, 7.722, 7.491], [9.37, 0.597, 7.937], [3.893, 0.24, 13.087], [8.494, 4.187, 7.63], [1.124, 5.967, 8.409], [9.398, 8.479, 6.984], [2.342, 7.92, 7.262], [1.857, 1.486, 6.896], [9.834, 4.017, 10.18], [4.021, 1.009, 10.527], [2.065, 4.003, 13.024], [9.011, 3.583, 12.76], [7.057, 4.287, 8.331], [3.337, 3.432, 10.932], [2.818, 5.676, 6.192], [5.484, 4.293, 8.676], [0.708, 3.348, 10.739], [4.62, 2.615, 6.418], [8.17, 0.663, 5.749], [8.886, 5.684, 7.214], [5.856, 8.744, 11.424], [9.966, 9.574, 12.239], [4.711, 4.943, 12.771], [1.88, 10.378, 6.664], [1.81, 8.777, 12.902], [9.563, 2.256, 13.489], [0.864, 6.38, 10.009], [4.791, 5.529, 7.881], [1.972, 4.096, 11.428], [6.082, 10.344, 11.758], [1.972, 9.331, 7.897], [1.638, 6.504, 6.942], [8.658, 3.508, 11.187], [9.81, 4.826, 15.588], [4.776, 3.814, 11.599], [9.27, 1.555, 6.614], [6.573, 7.714, 5.871], [0.808, 7.869, 10.654], [0.367, 1.914, 6.337], [4.869, 4.063, 5.686], [5.374, 2.407, 12.203], [4.868, 2.918, 8.02], [9.285, 6.987, 6.332], [3.149, 9.836, 8.889], [7.769, 3.96, 13.766], [9.59, 3.572, 8.658], [6.321, 9.27, 5.399], [4.827, 0.896, 11.922], [9.541, 9.507, 8.24], [1.583, 0.062, 10.839], [3.066, 2.214, 6.099], [1.983, 5.638, 10.908], [0.346, 6.641, 5.941], [6.053, 5.269, 16.499], [5.154, 3.111, 19.981], [2.99, 5.844, 20.081], [3.037, 0.881, 22.169], [4.749, 3.186, 18.084], [8.287, 9.973, 21.691], [4.415, 7.235, 19.253], [6.536, 7.568, 23.704], [3.392, 2.844, 16.674], [10.022, 6.182, 19.946], [7.121, 3.714, 19.511], [6.6, 10.112, 15.436], [10.036, 6.129, 22.181], [3.033, 4.754, 23.654], [8.29, 3.464, 23.277], [1.324, 6.253, 14.488], [4.788, 8.716, 23.275], [5.428, 8.871, 19.236], [1.288, 7.245, 21.888], [4.785, 1.999, 21.884], [4.787, 7.247, 21.886], [3.035, 10.005, 23.637], [7.458, 1.298, 14.792], [6.389, 10.342, 18.455], [2.63, 9.113, 15.468], [8.145, 0.853, 18.11], [0.161, 8.92, 19.554], [6.373, 1.329, 19.994], [10.035, 7.567, 23.703], [3.037, 6.128, 22.181], [5.401, 9.004, 14.425], [1.773, 4.311, 19.742], [3.849, 6.968, 14.216], [7.845, 6.126, 17.535], [6.536, 6.131, 22.178], [8.382, 7.576, 16.066], [10.041, 2.314, 23.697], [9.878, 2.351, 16.285], [8.287, 8.718, 23.276], [10.237, 1.184, 20.014], [8.292, 4.723, 21.698], [1.291, 1.998, 21.879], [1.282, 9.97, 21.69], [4.485, 4.234, 15.543], [6.539, 10.01, 23.647], [2.612, 7.96, 18.637], [4.792, 9.971, 21.691], [10.042, 4.757, 23.655], [8.472, 2.135, 19.444], [3.037, 2.311, 23.704], [5.479, 0.478, 16.882], [1.762, 2.872, 18.033], [4.782, 4.721, 21.698], [4.786, 3.464, 23.279], [10.305, 7.724, 16.766], [6.537, 4.757, 23.649], [8.153, 5.463, 19.412], [3.072, 5.115, 14.281], [0.752, 7.343, 18.527], [9.631, 3.702, 18.665], [8.285, 7.248, 21.886], [10.039, 0.879, 22.171], [6.537, 2.317, 23.7], [1.287, 8.714, 23.275], [6.537, 0.882, 22.172], [3.039, 7.565, 23.707], [10.036, 10.008, 23.646], [8.288, 1.998, 21.884], [4.866, 6.251, 17.654], [2.797, 1.225, 15.776], [1.29, 3.463, 23.277], [1.287, 4.719, 21.696], [0.488, 10.264, 15.074], [7.212, 3.593, 16.537], [10.037, 4.852, 12.937], [0.825, 8.214, 14.871], [8.629, 8.276, 12.879], [0.38, 3.804, 17.012], [9.627, 0.31, 13.836], [6.777, 6.496, 15.131], [5.703, 6.672, 13.378], [2.827, 0.491, 20.011], [7.266, 8.982, 17.005], [6.447, 6.246, 20.064], [4.43, 8.247, 12.011], [9.5, 7.09, 14.228], [8.298, 2.851, 15.278], [3.187, 3.154, 20.244], [6.926, 7.778, 12.173], [1.126, 5.362, 18.01], [1.385, 10.465, 17.559], [1.942, 3.994, 15.785], [1.176, 10.48, 19.44], [3.628, 8.881, 13.726]]}, "structure_after_r2SCAN": {"cell_angstrom": [10.5, 10.5, 29.0], "elements": "O O Si O O O O O O Si Si O Si Si Si O O O Si O O O Si O O O Si Si O O Si O O O Si O Si O O Si O O O O O Si O Si O Si Si O O Si Si Si O O O O O Si O O O O Si Si O O O O Hf Hf O Hf O O Hf O Hf O O Hf Hf O Hf O Hf O O O O O O Hf O O O O O Hf O Hf O O Hf Hf O O Hf O O O O O O O O O Hf O O O O Hf O O Hf Hf Hf O O Hf O Hf Hf O O O O O Hf O O O O Mg Mg Nb Mg O Mg O O O O O Nb O O O O O Nb Nb", "tags": "1000010001111101010001000001111010010001110111011001110010010001001010101112121211112221212222111111221111212121222121221211221211112222222211221111111111111111111111", "positions_angstrom": [[5.512, 4.432, 10.278], [2.27, 1.735, 8.484], [4.449, 5.534, 6.286], [8.019, 7.15, 5.293], [8.524, 3.012, 6.518], [9.909, 5.7, 10.216], [5.318, 6.712, 5.545], [0.569, 9.319, 8.734], [6.514, 10.289, 7.784], [2.692, 0.662, 9.713], [0.897, 9.309, 11.577], [5.82, 8.604, 9.806], [10.316, 5.888, 14.248], [1.767, 10.716, 15.909], [6.81, 8.898, 8.601], [8.227, 9.422, 14.557], [5.598, 1.404, 5.921], [8.336, 9.042, 9.231], [6.651, 0.181, 6.186], [6.735, 7.722, 7.491], [9.37, 0.597, 7.937], [3.855, 0.362, 13.04], [8.494, 4.187, 7.63], [1.124, 5.967, 8.409], [9.398, 8.479, 6.984], [2.342, 7.92, 7.262], [1.857, 1.486, 6.896], [9.824, 4.071, 10.168], [4.026, 1.077, 10.481], [2.03, 4.124, 13.045], [9.007, 3.77, 12.756], [7.057, 4.287, 8.331], [3.311, 3.488, 10.964], [2.818, 5.676, 6.192], [5.484, 4.293, 8.676], [0.693, 3.421, 10.754], [4.62, 2.615, 6.418], [8.17, 0.663, 5.749], [8.886, 5.684, 7.214], [5.819, 8.835, 11.403], [9.938, 9.701, 12.199], [4.678, 5.044, 12.744], [1.88, 10.378, 6.664], [1.768, 8.889, 12.908], [9.606, 2.475, 13.502], [0.849, 6.434, 10.002], [4.791, 5.529, 7.881], [1.952, 4.172, 11.447], [6.068, 10.436, 11.713], [1.972, 9.331, 7.897], [1.638, 6.504, 6.942], [8.644, 3.616, 11.192], [9.821, 5.031, 15.558], [4.755, 3.89, 11.6], [9.27, 1.555, 6.614], [6.573, 7.714, 5.871], [0.771, 7.916, 10.678], [0.367, 1.914, 6.337], [4.869, 4.063, 5.686], [5.365, 2.487, 12.198], [4.868, 2.918, 8.02], [9.285, 6.987, 6.332], [3.149, 9.836, 8.889], [7.769, 4.144, 13.759], [9.59, 3.572, 8.658], [6.321, 9.27, 5.399], [4.811, 0.986, 11.887], [9.541, 9.507, 8.24], [1.58, 0.107, 10.813], [3.066, 2.214, 6.099], [1.972, 5.704, 10.904], [0.346, 6.641, 5.941], [6.042, 5.474, 16.482], [5.163, 3.5, 19.933], [2.963, 6.243, 20.023], [3.036, 1.301, 22.11], [4.762, 3.508, 18.041], [8.285, 10.393, 21.632], [4.401, 7.577, 19.158], [6.534, 7.988, 23.645], [3.401, 3.058, 16.654], [10.026, 6.553, 19.893], [7.125, 4.077, 19.465], [6.576, 10.352, 15.393], [10.035, 6.549, 22.122], [3.031, 5.175, 23.595], [8.289, 3.884, 23.218], [1.312, 6.454, 14.443], [4.787, 9.136, 23.216], [5.411, 9.216, 19.173], [1.287, 7.665, 21.829], [4.784, 2.42, 21.825], [4.786, 7.667, 21.827], [3.033, 10.425, 23.578], [7.546, 1.491, 14.791], [6.38, 10.683, 18.396], [2.586, 9.34, 15.438], [8.141, 1.182, 18.062], [0.201, 9.246, 19.529], [6.364, 1.693, 19.929], [10.034, 7.987, 23.644], [3.036, 6.548, 22.122], [5.35, 9.23, 14.435], [1.766, 4.679, 19.705], [3.864, 7.124, 14.204], [7.822, 6.39, 17.493], [6.534, 6.551, 22.119], [8.339, 7.818, 16.038], [10.039, 2.734, 23.638], [9.919, 2.595, 16.32], [8.286, 9.139, 23.216], [10.225, 1.537, 19.958], [8.29, 5.143, 21.639], [1.29, 2.419, 21.82], [1.281, 10.39, 21.631], [4.492, 4.439, 15.513], [6.538, 10.431, 23.588], [2.63, 8.295, 18.49], [4.791, 10.392, 21.632], [10.04, 5.177, 23.596], [8.455, 2.472, 19.391], [3.035, 2.731, 23.645], [5.47, 0.801, 16.817], [1.794, 3.169, 18.035], [4.781, 5.141, 21.639], [4.785, 3.884, 23.22], [10.263, 7.999, 16.725], [6.536, 5.178, 23.59], [8.153, 5.821, 19.388], [3.051, 5.282, 14.253], [0.768, 7.684, 18.465], [9.653, 4.026, 18.66], [8.284, 7.668, 21.827], [10.037, 1.3, 22.112], [6.535, 2.737, 23.641], [1.286, 9.134, 23.216], [6.535, 1.302, 22.113], [3.038, 7.985, 23.648], [10.035, 10.429, 23.587], [8.287, 2.419, 21.825], [4.88, 6.518, 17.618], [2.75, 1.478, 15.707], [1.288, 3.883, 23.218], [1.286, 5.139, 21.636], [0.448, 10.492, 15.015], [7.244, 3.812, 16.53], [10.011, 5.064, 12.899], [0.776, 8.438, 14.836], [8.586, 8.432, 12.849], [0.401, 4.077, 17.008], [9.577, 0.506, 13.78], [6.752, 6.688, 15.105], [5.691, 6.766, 13.346], [2.811, 0.894, 19.941], [7.252, 9.275, 16.971], [6.455, 6.625, 20.009], [4.39, 8.378, 11.998], [9.472, 7.287, 14.217], [8.346, 3.066, 15.293], [3.203, 3.561, 20.218], [6.892, 7.883, 12.16], [1.116, 5.678, 17.959], [1.352, 10.751, 17.498], [1.971, 4.241, 15.789], [1.172, 10.838, 19.385], [3.6, 9.02, 13.725]]}, "run_times": ["melt and quench of 2 cells with the learned potential PET-MAD, 64 runs (166 atoms): 3,460 to 5,289 s each on 4 vCPUs (AMD EPYC).", "r²SCAN relaxation, 128 runs (166 atoms): 103 to 1,461 s each on 16 vCPUs (AMD EPYC, Intel Xeon).", "HSE06 single point, 4 runs (166 atoms): 423 to 511 s each on 16 vCPUs (AMD EPYC)."]}